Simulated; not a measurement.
{"formula": "Li2V(AsO4)(CO3)", "space_group": "P2_1/m", "property": "electric field gradients and quadrupole couplings", "method": {"name": "r²SCAN", "program": "dft", "known_error": "In our tests on 74 crystals, none a known magnet or with a U, 83 quadrupole couplings lay typically 10% from the measured ones, but small ones can be far off, and in four salts with nearly degenerate d orbitals Fe's Mössbauer splittings were mostly 1.6 to 3 times too large."}, "notes": ["The gradients are for atoms at rest. Vzz is the tensor's principal value of largest size. A coupling is the size of eQVzz/h, for the isotope's tabulated quadrupole moment Q (Stone, IAEA, INDC(NDS)-0833, 2021). A site's number counts its element's sites in the structure's order.", "The gradients are those of the magnetic state, whose order, uneven filling of the orbitals or slight distortion can give a site a gradient or an asymmetry that the structure's symmetry forbids. Where it makes a site's atoms differ, the largest is given. An NQR line leaves out the hyperfine field of that order, which would split it.", "The remaining notes are on the crystal's structure and ground state.", "r²SCAN can choose the wrong magnetic order, or give one to a crystal that really has none."], "caution": "The crystal's structure or ground state is in some doubt; see the notes after the results.", "values": {"sites": {"Li": {"Vzz_1e21_V_per_m2": 0.134, "asymmetry": 0.62, "isotope": "7Li", "quadrupole_coupling_size_MHz": 0.13, "highest_NQR_line_MHz": 0.069}, "V": {"Vzz_1e21_V_per_m2": -7.9, "asymmetry": 0.7, "isotope": "51V", "quadrupole_coupling_size_MHz": 9.93, "highest_NQR_line_MHz": 2.02}, "C": {"Vzz_1e21_V_per_m2": 3.12, "asymmetry": 0.31}, "As": {"Vzz_1e21_V_per_m2": 2.47, "asymmetry": 0.77, "Vzz_axis": "towards a neighbouring O", "isotope": "75As", "quadrupole_coupling_size_MHz": 18.6, "highest_NQR_line_MHz": 10.2}, "O1": {"Vzz_1e21_V_per_m2": 12.2, "asymmetry": 0.13, "isotope": "17O", "quadrupole_coupling_size_MHz": 7.55, "highest_NQR_line_MHz": 2.26}, "O2": {"Vzz_1e21_V_per_m2": 11.1, "asymmetry": 0.45, "isotope": "17O", "quadrupole_coupling_size_MHz": 6.86, "highest_NQR_line_MHz": 1.99}, "O3": {"Vzz_1e21_V_per_m2": 12.5, "asymmetry": 0.24, "isotope": "17O", "quadrupole_coupling_size_MHz": 7.73, "highest_NQR_line_MHz": 2.29}, "O4": {"Vzz_1e21_V_per_m2": -13.4, "asymmetry": 0.7, "isotope": "17O", "quadrupole_coupling_size_MHz": 8.29, "highest_NQR_line_MHz": 2.3}, "O5": {"Vzz_1e21_V_per_m2": 11.3, "asymmetry": 0.48, "isotope": "17O", "quadrupole_coupling_size_MHz": 6.99, "highest_NQR_line_MHz": 2.01}, "O6": {"Vzz_1e21_V_per_m2": 12.3, "asymmetry": 0.14, "isotope": "17O", "quadrupole_coupling_size_MHz": 7.6, "highest_NQR_line_MHz": 2.27}}}, "structure": {"cell": {"a": 5.007, "b": 6.481, "c": 8.586, "beta": 93.56}, "sites": [["Li", "4f", 0.2197, 0.0066, 0.2908], ["V", "2e", 0.7984, 0.25, 0.1667], ["C", "2e", 0.7305, 0.25, 0.4472], ["As", "2e", 0.2855, 0.25, 0.9167], ["O", "2e", 0.1652, 0.25, 0.0972], ["O", "2e", 0.5333, 0.25, 0.3382], ["O", "2e", 0.6218, 0.25, 0.9426], ["O", "2e", 0.6914, 0.25, 0.5899], ["O", "2e", 0.9669, 0.25, 0.3927], ["O", "4f", 0.1712, 0.0466, 0.8105]], "relaxed_in": "r²SCAN", "starting_structure": "a calculated one from the Materials Project"}, "ground_state": {"method": "r²SCAN", "program": "dft", "energy_above_hull_meV_per_atom": 80, "magnetic_order": "antiferromagnetic"}, "notes_on_the_results": {"notes": ["By Löwdin's projections, As's p orbital along the axis of Vzz holds 0.65 electrons, and the two across it 0.67 each on average. These counts move charge from anions to cations, so they compare only between sites with like neighbours, and to about 0.03 electron. In our tests an imbalance of under 0.2 electron followed the gradient poorly.", "The remaining notes are on the crystal's structure and ground state.", "Without a U, the gap in r²SCAN of a compound with moments on an open d shell can be several times too narrow."]}, "run_times": {"this_property": ["r²SCAN single point with electric field gradients (48 atoms, 72 k-points, spin-polarised): 2.7 min on 16 vCPUs (Intel Xeon).", "r²SCAN single point (48 atoms, 72 k-points, spin-polarised): 1.9 min on 16 vCPUs (Intel Xeon).", "Together these used 75 vCPU-minutes."]}}